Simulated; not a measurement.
{"series": "H₂ splitting across the bonds of hydrogenated amorphous carbon (a-C:H) with 36% H", "what_changes": "the bond", "about": "These values are gathered from the members' own records, and the series may have further members that aren't given here. A pair of members is compared in the methods that have both. The methods disagree on it if two put it in opposite orders, each by more than any stated margin, and it's otherwise too close to tell if one is within that margin. Signs are counted likewise. A percentage is null where the mean size is within the margin. Agreement between methods doesn't show that they're right.", "quantities": [{"quantity": "the lowest top over the free gas, in eV"}, {"quantity": "the barrier at the bond with the lowest top, in eV"}, {"quantity": "the lowest energy of reaction, in eV", "methods_and_checks": ["Plane-wave PAW DFT in VASP 6.6.1, at Γ, in periodic amorphous cells with no surface, which a learned potential quenched or annealed and DFT relaxed. The learned potential PET-MAD searched the bonds, and r²SCAN+rVV10 repeated a few. The other methods are single points at its structures. A molecule H–Y splits across a bond M–X, to give M–Y and X–H. It reacts, with no second one to help it, and energies have no zero-point term. A top is a path's highest saddle, and its barrier counts from the lowest minimum found before it, inside the film. A lowest value is among the few bonds that DFT repeated, and a typical one is a mean over about three near the potential's median. Energies over the free gas include the strain of making room in a cell of fixed volume, which a surface would spare, and which can outweigh the bonds' own energies in a dense film or for a large molecule. At a metal, Y usually ends among several cations, of which M is only one and needn't be the nearest, so a film's different bonds can give much the same products. In a silicate X may have no second Si, so that the reaction there cuts no bridge between two Si. These reactions missed our thin check against measurements: the lowest energies of reaction were about 1.1 eV (530%) too low, the measured ones lay between our lowest and typical ones, and one of three orders was wrong. In small molecules all four functionals put such tops about 0.2 eV (15%) under CCSD(T)'s, so their agreement doesn't bound the error. A typical value is also unsure by about 0.2 eV (11 to 27%), from the choice of bonds. In films with a metal, a harder search moved values by up to 0.4 eV (about half their size), and a large molecule's typical ones by far more."], "agreement": {"margin": 0.1, "all methods": {"on_each_pair's_order": {"agree": 1, "disagree": 0}}, "r²SCAN against r²SCAN+rVV10": {"on_each_pair's_order": {"agree": 1, "disagree": 0}, "mean_difference": 0.085, "mean_absolute_difference_as_percent_of_the_mean_size": 5.2}, "rev-vdW-DF2 against r²SCAN+rVV10": {"on_each_pair's_order": {"agree": 1, "disagree": 0}, "mean_difference": 0.18, "mean_absolute_difference_as_percent_of_the_mean_size": 11.0}, "PBE0-D3(BJ) against r²SCAN+rVV10": {"on_each_pair's_order": {"agree": 1, "disagree": 0}, "mean_difference": -0.07, "mean_absolute_difference_as_percent_of_the_mean_size": 4.3}}}, {"quantity": "a typical top over the free gas, in eV", "methods_and_checks": ["Plane-wave PAW DFT in VASP 6.6.1, at Γ, in periodic amorphous cells with no surface, which a learned potential quenched or annealed and DFT relaxed. The learned potential PET-MAD searched the bonds, and r²SCAN+rVV10 repeated a few. The other methods are single points at its structures. A molecule H–Y splits across a bond M–X, to give M–Y and X–H. It reacts, with no second one to help it, and energies have no zero-point term. A top is a path's highest saddle, and its barrier counts from the lowest minimum found before it, inside the film. A lowest value is among the few bonds that DFT repeated, and a typical one is a mean over about three near the potential's median. Energies over the free gas include the strain of making room in a cell of fixed volume, which a surface would spare, and which can outweigh the bonds' own energies in a dense film or for a large molecule. At a metal, Y usually ends among several cations, of which M is only one and needn't be the nearest, so a film's different bonds can give much the same products. In a silicate X may have no second Si, so that the reaction there cuts no bridge between two Si. These reactions missed our thin check against measurements: the lowest energies of reaction were about 1.1 eV (530%) too low, the measured ones lay between our lowest and typical ones, and one of three orders was wrong. In small molecules all four functionals put such tops about 0.2 eV (15%) under CCSD(T)'s, so their agreement doesn't bound the error. A typical value is also unsure by about 0.2 eV (11 to 27%), from the choice of bonds. In films with a metal, a harder search moved values by up to 0.4 eV (about half their size), and a large molecule's typical ones by far more."]}, {"quantity": "a typical barrier, in eV", "methods_and_checks": ["Plane-wave PAW DFT in VASP 6.6.1, at Γ, in periodic amorphous cells with no surface, which a learned potential quenched or annealed and DFT relaxed. The learned potential PET-MAD searched the bonds, and r²SCAN+rVV10 repeated a few. The other methods are single points at its structures. A molecule H–Y splits across a bond M–X, to give M–Y and X–H. It reacts, with no second one to help it, and energies have no zero-point term. A top is a path's highest saddle, and its barrier counts from the lowest minimum found before it, inside the film. A lowest value is among the few bonds that DFT repeated, and a typical one is a mean over about three near the potential's median. Energies over the free gas include the strain of making room in a cell of fixed volume, which a surface would spare, and which can outweigh the bonds' own energies in a dense film or for a large molecule. At a metal, Y usually ends among several cations, of which M is only one and needn't be the nearest, so a film's different bonds can give much the same products. In a silicate X may have no second Si, so that the reaction there cuts no bridge between two Si. These reactions missed our thin check against measurements: the lowest energies of reaction were about 1.1 eV (530%) too low, the measured ones lay between our lowest and typical ones, and one of three orders was wrong. In small molecules all four functionals put such tops about 0.2 eV (15%) under CCSD(T)'s, so their agreement doesn't bound the error. A typical value is also unsure by about 0.2 eV (11 to 27%), from the choice of bonds. In films with a metal, a harder search moved values by up to 0.4 eV (about half their size), and a large molecule's typical ones by far more."]}, {"quantity": "a typical energy of reaction, in eV", "methods_and_checks": ["Plane-wave PAW DFT in VASP 6.6.1, at Γ, in periodic amorphous cells with no surface, which a learned potential quenched or annealed and DFT relaxed. The learned potential PET-MAD searched the bonds, and r²SCAN+rVV10 repeated a few. The other methods are single points at its structures. A molecule H–Y splits across a bond M–X, to give M–Y and X–H. It reacts, with no second one to help it, and energies have no zero-point term. A top is a path's highest saddle, and its barrier counts from the lowest minimum found before it, inside the film. A lowest value is among the few bonds that DFT repeated, and a typical one is a mean over about three near the potential's median. Energies over the free gas include the strain of making room in a cell of fixed volume, which a surface would spare, and which can outweigh the bonds' own energies in a dense film or for a large molecule. At a metal, Y usually ends among several cations, of which M is only one and needn't be the nearest, so a film's different bonds can give much the same products. In a silicate X may have no second Si, so that the reaction there cuts no bridge between two Si. These reactions missed our thin check against measurements: the lowest energies of reaction were about 1.1 eV (530%) too low, the measured ones lay between our lowest and typical ones, and one of three orders was wrong. In small molecules all four functionals put such tops about 0.2 eV (15%) under CCSD(T)'s, so their agreement doesn't bound the error. A typical value is also unsure by about 0.2 eV (11 to 27%), from the choice of bonds. In films with a metal, a harder search moved values by up to 0.4 eV (about half their size), and a large molecule's typical ones by far more."], "agreement": {"margin": 0.1, "all methods": {"on_each_pair's_order": {"agree": 1, "disagree": 0}}, "r²SCAN against r²SCAN+rVV10": {"on_each_pair's_order": {"agree": 1, "disagree": 0}, "mean_difference": 0.08, "mean_absolute_difference_as_percent_of_the_mean_size": 12.9}, "rev-vdW-DF2 against r²SCAN+rVV10": {"on_each_pair's_order": {"agree": 1, "disagree": 0}, "mean_difference": 0.165, "mean_absolute_difference_as_percent_of_the_mean_size": 26.6}, "PBE0-D3(BJ) against r²SCAN+rVV10": {"on_each_pair's_order": {"agree": 1, "disagree": 0}, "mean_difference": -0.135, "mean_absolute_difference_as_percent_of_the_mean_size": 21.8}}}]}